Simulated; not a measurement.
{"formula": "K2Ca3Cl8", "space_group": "C2/m", "property": "relaxed structure and formation energy", "method": {"name": "r²SCAN+rVV10", "program": "dft"}, "notes": ["A learned potential took the relaxation's first steps, and DFT finished it. No distortion of lower symmetry was looked for, except any that an order of spins or orbitals brings, so the crystal may be unstable against one.", "The hull is built from a list of measured and predicted phases of these elements, in the same method. Most of those were relaxed by a learned potential and then loosely by DFT, which in a few left the potential's cell as it was.", "A label such as Ca1 counts that element's sites, in the structure's order.", "The formation energy is relative to bcc K, fcc Ca and Cl₂ molecules.", "Our list of phases has no other structure of this formula, so none was compared.", "The gap of a halide in r²SCAN+rVV10 is typically 25 to 35% too narrow, by our tests."], "structure": {"cell": {"a": 14.917, "b": 8.176, "c": 6.962, "beta": 109.35}, "sites": [["K", "4i", 0.2697, 0, 0.8393], ["Ca", "2a", 0, 0, 0], ["Ca", "4h", 0, 0.2599, 0.5], ["Cl", "4i", 0.1029, 0, 0.4098], ["Cl", "4i", 0.3863, 0, 0.5493], ["Cl", "8j", 0.1084, 0.2273, 0.898]], "relaxed_in": "r²SCAN+rVV10", "before_relaxation": {"source": "a calculated one from the Open Quantum Materials Database", "space_group": "C2/m", "cell": {"a": 15.092, "b": 8.264, "c": 7.054, "beta": 109.3}, "sites": [["K", "4i", 0.2721, 0, 0.841], ["Ca", "2a", 0, 0, 0], ["Ca", "4h", 0, 0.2593, 0.5], ["Cl", "4i", 0.1019, 0, 0.4077], ["Cl", "4i", 0.3895, 0, 0.5535], ["Cl", "8j", 0.1079, 0.225, 0.8952]]}}, "values": {"formation_energy_eV_per_atom": -2.645, "energy_above_hull_meV_per_atom": 31, "cohesive_energy_eV_per_atom": 4.11, "band_gap_eV": 6.04, "gap_is_direct": false, "least_direct_gap_eV": 6.17, "density_g_per_cm3": 2.0, "volume_Å3_per_atom": 30.81, "magnetic_order": "none", "dimensions_of_bonding": 3, "is_polar": false, "nearest_neighbours_Å": {"Ca–Cl": 2.69, "K–Cl": 3.07}, "neighbours": {"K": "6 Cl (3 at 3.07, 2 at 3.17 and 1 at 3.19 Å) [KCl₆ trigonal prism]", "Ca1": "6 Cl (4 at 2.71 and 2 at 2.76 Å) [CaCl₆ octahedron, angles 85 to 95°]", "Ca2": "6 Cl (2 at 2.69, 2 at 2.72 and 2 at 2.81 Å) [CaCl₆ octahedron, angles 82 to 97°]", "Cl1": "3 Ca (1 at 2.76 and 2 at 2.81 Å) and 1 K at 3.19 Å", "Cl2": "2 Ca at 2.69 Å (94° apart) and 1 K at 3.07 Å", "Cl3": "2 Ca at 2.71 and 2.72 Å (97° apart) and 2 K at 3.07 and 3.17 Å"}, "shortest_distances_of_other_pairs_Å": {"Ca–Ca": 3.93}, "lowest_mixture_of_other_formulas": [{"formula": "KCa2Cl5", "space_group": "P2_1/c", "share_of_atoms": 0.615, "formation_energy_eV_per_atom": -2.702, "structure_is_by_analogy": true}, {"formula": "KCaCl3", "space_group": "Cmcm", "share_of_atoms": 0.385, "formation_energy_eV_per_atom": -2.634, "structure_is_by_analogy": true}], "energy_above_that_mixture_meV_per_atom": 31}, "notes_on_the_results": {"notes": ["Through its 6 Cl, each Ca shares edges with 4 Ca. That count leaves out K.", "The relaxed crystal is itself among the listed phases, one from OQMD.", "No moments survive from a start with parallel spins.", "The band gap is indirect, from the zone-boundary point k = (0.5, 0.5, −0.5) to Γ. The least direct gap lies at Γ. Here k is in the reciprocal axes of the conventional cell."], "on_the_method": {"known_error": "On compounds with a large volume per atom in our tests, it missed measured formation enthalpies by 0.06 eV per atom and volumes by 1.7% on average. Its competing phases and elements may have used any of our builds. Put on one zero, their energies agreed within 0.13 meV per atom in nine of ten, but about one magnetic run in fifty ended in another state."}}, "run_times": {"relaxation_and_ground_state": ["The learned potential PET-MAD, first guess at the structure, which DFT may not use (13 atoms): 15 s on 4 vCPUs (AMD EPYC).", "r²SCAN+rVV10 single point (13 atoms, 30 k-points, spin-polarised): 16 s on 4 vCPUs (Intel Xeon).", "r²SCAN+rVV10 single point (13 atoms, 120 k-points): 6 s on 16 vCPUs (AMD EPYC).", "r²SCAN+rVV10 relaxation (13 atoms, 30 k-points, 5 steps): 7 s on 16 vCPUs (AMD EPYC).", "r²SCAN+rVV10 single point with band energies, 2 runs (13 atoms, 30 k-points): 6 s (bands at 27 k-points) and 10 s (bands at 77 k-points) on 16 vCPUs (AMD EPYC).", "Together these used 9.8 vCPU-minutes."]}}